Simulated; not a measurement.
{"formula": "SrRu2Ga2B", "space_group": "P4/mmm", "property": "Bader charges", "method": {"name": "r²SCAN, with Bader's analysis of the density", "program": "our DFT code", "known_error": "In our tests on over 100 crystals, our DFT code's and VASP's mean charges of an element differed by 0.01 e in the median, and by about 0.3 e at most, in perchlorates, where our DFT code's match a calculation with all the electrons."}, "notes": ["A Bader charge is not an oxidation state: in a salt it's usually smaller, and in an alloy it also counts how the atoms share the space.", "Our own script averages the atoms' charges, and gives any maximum of the density on a bond between two like atoms of a non-metal or metalloid to those atoms.", "Electrons between the atoms, as in an electride, count as an atom's unless the density has a maximum there."], "values": {"mean_charges_e": {"Sr": 1.37, "Ru": -0.49, "Ga": -0.03, "B": -0.34}, "mean_basin_volumes_Å3": {"Sr": 17.8, "Ru": 18.4, "Ga": 18.1, "B": 9.5}}, "structure": {"cell": {"a": 4.198, "c": 5.689}, "sites": [["Sr", "1a", 0, 0, 0], ["Ru", "2e", 0, 0.5, 0.5], ["Ga", "2h", 0.5, 0.5, 0.2421], ["B", "1b", 0, 0, 0.5]], "relaxed_in": "r²SCAN", "starting_structure": "a calculated one from the Alexandria database"}, "ground_state": {"method": "r²SCAN", "program": "our DFT code", "energy_above_hull_meV_per_atom": 0, "magnetic_order": "none"}, "run_times": {"this_property": ["Our DFT code, r²SCAN single point with Bader charges (6 atoms, 864 k-points): 18 s on 4 vCPUs (AMD EPYC)."]}}